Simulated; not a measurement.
{"formula": "Na2Te", "space_group": "Fm-3m", "property": "the gap in a hybrid whose exact exchange follows the crystal's screening at every distance", "method": {"name": "a range-separated dielectric-dependent hybrid, starting from the crystal as relaxed in r²SCAN+rVV10", "program": "dft", "run_in": "DD-RSH-CAM with spin–orbit coupling", "in_general": "DD-RSH-CAM (Chen et al., 2018, Phys. Rev. Materials 2, 073803) has full exact exchange at short range, and at long range a share 1/ε∞, by r²SCAN. Elements beyond Ni bring spin–orbit coupling, except beside some lanthanides. Zero-point motion is omitted. On 37 semiconductors without O or Cu, at measured cells, its mean error was 0.16 eV, and plain HSE06's 0.22. Many oxides' gaps are 0.5 to 1 eV too wide. The DFT code gives the permittivity, the screening and the levels. Our own scripts fit the range, and find the band edges, taking levels between the k-mesh's points from a like hybrid of shorter range."}, "notes": ["The share at long range is the inverse of the electronic permittivity, which by perturbation theory in r²SCAN is 3.89."], "structure": {"cell": {"a": 7.239}, "sites": [["Na", "8c", 0.25, 0.25, 0.25], ["Te", "4a", 0, 0, 0]], "relaxed_in": "r²SCAN+rVV10", "starting_structure": "a measured one from the Crystallography Open Database"}, "values": {"band_gap_by_DD-RSH-CAM_in_eV": 3.67, "excess_of_the_least_direct_gap_over_the_band_gap_by_DD-RSH-CAM_in_eV": 0, "electronic_permittivity_by_r²SCAN": 3.89, "inverse_range_of_the_screening_in_Å⁻¹": 1.02}, "notes_on_the_results": {"notes": ["The DFT code calculated the crystal as relaxed in r²SCAN+rVV10, with no atom moved, and made its orbitals self-consistent in the dielectric-dependent hybrid DD-RSH-CAM. Here its share of exact exchange falls from 100% at short range to 25.7% at long range, and the rest is PBE's. The share is half way down when two electrons are 0.47 Å apart.", "The inverse range, μ = 1.02 Å⁻¹, is fitted to the screening, as calculated at 410 wavevectors in the random-phase approximation on r²SCAN's bands.", "Band gap in DD-RSH-CAM, with spin–orbit coupling: 3.67 eV, direct, at Γ. Without the coupling the band gap is 3.93 eV."]}, "run_times": {"this_calculation": ["r²SCAN DFPT permittivity and Born charges with their ground state (3 atoms, 6×6×6 k-mesh, 6×6×6 k-mesh for the field's response in a reduced basis): 22 s on 4 vCPUs (AMD EPYC).", "RPA@r²SCAN dielectric matrix at one q-point with its ground state (3 atoms, 2×2×2 k-mesh, 851 empty bands, 150 eV screening cutoff): 5 s on 4 vCPUs (AMD EPYC).", "DD-RSH-CAM single point (3 atoms, 5×5×5 k-mesh): 10 s on 16 vCPUs (Intel Xeon).", "DD-RSH-CAM's screened stand-in single point with band energies (3 atoms, 5×5×5 k-mesh, bands at 2 k-points): 17 s on 16 vCPUs (Intel Xeon).", "r²SCAN+SOC single point with band energies (3 atoms, 4×4×4 k-mesh, with a search for the band edges over many further k-points): 6 s on 4 vCPUs (AMD EPYC).", "DD-RSH-CAM+SOC single point (3 atoms, 5×5×5 k-mesh): 35 s on 16 vCPUs (Intel Xeon).", "Together these used 19 vCPU-minutes."]}}